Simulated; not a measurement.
{"formula": "SrMg14MnO16", "space_group": "Pmmm", "property": "electric field gradients and quadrupole couplings", "method": {"name": "r²SCAN+U (U = 1.7 eV on Mn)", "program": "dft", "known_error": "In our tests on 74 crystals, none a known magnet or with a U, 83 quadrupole couplings lay typically 10% from the measured ones, but small ones can be far off, and in four salts with nearly degenerate d orbitals Fe's Mössbauer splittings were mostly 1.6 to 3 times too large."}, "notes": ["The gradients are for atoms at rest. Vzz is the tensor's principal value of largest size. A coupling is the size of eQVzz/h, for the isotope's tabulated quadrupole moment Q (Stone, IAEA, INDC(NDS)-0833, 2021). A site's number counts its element's sites in the structure's order.", "The gradients are those of the magnetic state, whose order, uneven filling of the orbitals or slight distortion can give a site a gradient or an asymmetry that the structure's symmetry forbids. Where it makes a site's atoms differ, the largest is given. An NQR line leaves out the hyperfine field of that order, which would split it.", "The remaining notes are on the crystal's structure and ground state.", "In our tests on oxides of divalent Mn or Ni, the gap in r²SCAN with a U was mostly too narrow, by up to 1.8 eV.", "r²SCAN+U can choose the wrong magnetic order, or give one to a crystal that really has none."], "caution": "Some of these results are doubtful; see the notes after them.", "structure": {"cell": {"a": 4.357, "b": 8.599, "c": 8.591}, "sites": [["Sr", "1a", 0, 0, 0], ["Mg", "1c", 0, 0, 0.5], ["Mg", "1g", 0, 0.5, 0.5], ["Mg", "2o", 0.5, 0.2583, 0], ["Mg", "2p", 0.5, 0.2513, 0.5], ["Mg", "2s", 0.5, 0, 0.2598], ["Mg", "2t", 0.5, 0.5, 0.2534], ["Mg", "4u", 0, 0.255, 0.2573], ["Mn", "1e", 0, 0.5, 0], ["O", "1b", 0.5, 0, 0], ["O", "1d", 0.5, 0, 0.5], ["O", "1f", 0.5, 0.5, 0], ["O", "1h", 0.5, 0.5, 0.5], ["O", "2m", 0, 0.2662, 0], ["O", "2n", 0, 0.2531, 0.5], ["O", "2q", 0, 0, 0.2722], ["O", "2r", 0, 0.5, 0.2625], ["O", "4v", 0.5, 0.2505, 0.2501]], "relaxed_in": "r²SCAN+U (U = 1.7 eV on Mn)", "starting_structure": "a calculated one from the Materials Project"}, "values": {"sites": {"Sr": {"Vzz_1e21_V_per_m2": -12.6, "asymmetry": 0.28, "isotope": "87Sr", "quadrupole_coupling_size_MHz": 93.0, "highest_NQR_line_MHz": 15.4}, "Mg1": {"Vzz_1e21_V_per_m2": -3.32, "asymmetry": 0.0, "isotope": "25Mg", "quadrupole_coupling_size_MHz": 16.0, "highest_NQR_line_MHz": 4.79}, "Mg2": {"Vzz_1e21_V_per_m2": -1.39, "asymmetry": 0.66, "isotope": "25Mg", "quadrupole_coupling_size_MHz": 6.67, "highest_NQR_line_MHz": 1.87}, "Mg3": {"Vzz_1e21_V_per_m2": 0.42, "asymmetry": 0.27, "isotope": "25Mg", "quadrupole_coupling_size_MHz": 2.01, "highest_NQR_line_MHz": 0.595}, "Mg4": {"Vzz_1e21_V_per_m2": 0.3, "asymmetry": 0.27, "isotope": "25Mg", "quadrupole_coupling_size_MHz": 1.43, "highest_NQR_line_MHz": 0.422}, "Mg5": {"Vzz_1e21_V_per_m2": -0.34, "asymmetry": 0.99, "isotope": "25Mg", "quadrupole_coupling_size_MHz": 1.64, "highest_NQR_line_MHz": 0.435}, "Mg6": {"Vzz_1e21_V_per_m2": 0.34, "asymmetry": 0.09, "isotope": "25Mg", "quadrupole_coupling_size_MHz": 1.62, "highest_NQR_line_MHz": 0.485}, "Mg7": {"Vzz_1e21_V_per_m2": -0.38, "asymmetry": 1.0, "isotope": "25Mg", "quadrupole_coupling_size_MHz": 1.82, "highest_NQR_line_MHz": 0.483}, "Mn": {"Vzz_1e21_V_per_m2": -8.31, "asymmetry": 0.42, "Vzz_axis": "along b (towards a neighbouring O)", "isotope": "55Mn", "quadrupole_coupling_size_MHz": 66.3, "highest_NQR_line_MHz": 19.3}, "O1": {"Vzz_1e21_V_per_m2": -9.67, "asymmetry": 0.02, "isotope": "17O", "quadrupole_coupling_size_MHz": 5.99, "highest_NQR_line_MHz": 1.8}, "O2": {"Vzz_1e21_V_per_m2": 1.18, "asymmetry": 0.08, "isotope": "17O", "quadrupole_coupling_size_MHz": 0.731, "highest_NQR_line_MHz": 0.219}, "O3": {"Vzz_1e21_V_per_m2": -0.91, "asymmetry": 0.54, "isotope": "17O", "quadrupole_coupling_size_MHz": 0.562, "highest_NQR_line_MHz": 0.16}, "O4": {"Vzz_1e21_V_per_m2": 0.47, "asymmetry": 0.74, "isotope": "17O", "quadrupole_coupling_size_MHz": 0.288, "highest_NQR_line_MHz": 0.079}, "O5": {"Vzz_1e21_V_per_m2": -3.37, "asymmetry": 0.22, "isotope": "17O", "quadrupole_coupling_size_MHz": 2.08, "highest_NQR_line_MHz": 0.619}, "O6": {"Vzz_1e21_V_per_m2": 1.07, "asymmetry": 0.4, "isotope": "17O", "quadrupole_coupling_size_MHz": 0.662, "highest_NQR_line_MHz": 0.193}, "O7": {"Vzz_1e21_V_per_m2": -4.12, "asymmetry": 0.09, "isotope": "17O", "quadrupole_coupling_size_MHz": 2.55, "highest_NQR_line_MHz": 0.765}, "O8": {"Vzz_1e21_V_per_m2": 0.69, "asymmetry": 0.76, "isotope": "17O", "quadrupole_coupling_size_MHz": 0.428, "highest_NQR_line_MHz": 0.118}, "O9": {"Vzz_1e21_V_per_m2": 0.2, "asymmetry": 0.13, "isotope": "17O", "quadrupole_coupling_size_MHz": 0.124, "highest_NQR_line_MHz": 0.037}}}, "ground_state": {"method": "r²SCAN+U", "program": "dft", "energy_above_hull_meV_per_atom": 111, "magnetic_order": "antiferromagnetic"}, "notes_on_the_results": {"notes": ["By Löwdin's projections, Mn's d orbitals hold 5.31 electrons, and dxy + dx²−y² − (dxz + dyz)/2 − dz² is −0.03, with z along the axis of Vzz. These counts move charge from anions to cations, so they compare only between sites with like neighbours, and to about 0.03 electron. A positive imbalance makes Vzz more positive, but uneven p orbitals, which aren't counted, often outweigh it.", "Where the asymmetry is near 1, Vzz's sign and axis say little."]}, "run_times": {"this_property": ["r²SCAN+U single point with electric field gradients (64 atoms, 81 k-points, spin-polarised): 38 s on 16 vCPUs (AMD EPYC).", "r²SCAN+U single point (64 atoms, 81 k-points, spin-polarised): 76 s on 16 vCPUs (AMD EPYC).", "Together these used 30 vCPU-minutes."]}}